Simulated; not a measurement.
{"material": "amorphous C₅₁H₂₉Si₁₅O₅ at 2.197 g/cm³", "nominal_atomic_percent": {"C": 51.0, "H": 29.0, "O": 5.0, "Si": 15.0}, "how_its_cells_were_made": "Learned potentials (NEPs) cooled 6 melts of about 124 atoms (starting temperature 3800 to 4000 K) at 8.3 to 35 K/ps, at the stated density. Of several coolings of each, the amorphous one of lowest energy was annealed by the learned potential PET-MAD. The amorphous ones were 6 from NEP89. VASP, in r²SCAN+rVV10 without spin, then relaxed each glass's atoms at 0 K. Springs hindered gas molecules from forming while it was hot, and O from bonding to C or H. The density is an input. So fast a quench leaves far more dangling bonds than a real film has, and the composition may really crystallise or unmix.", "cell": "Number 2 of 6. One cell's values scatter about the glass's.", "atoms_in_the_cell": {"C": 63, "H": 36, "O": 6, "Si": 18}, "structure": {"method": "A learned potential's quench, last relaxed in r²SCAN+rVV10 by our DFT code.", "cubic_cell_side_angstrom": 10.177, "positions_angstrom": {"C": [[4.69, 0.66, 6.9], [2.83, 6.83, 6.33], [9.53, 5.49, 5.09], [10.06, 4.5, 4.05], [6.72, 5.23, 10.04], [5.19, 6.49, 1.28], [0.72, 5.35, 3.15], [1.76, 5.32, 0.98], [5.63, 10.01, 9.07], [3.88, 2.97, 0.98], [2.59, 5.69, 8.8], [5.0, 7.5, 2.25], [7.99, 5.15, 9.3], [7.1, 8.5, 3.26], [9.48, 5.15, 1.18], [0.59, 5.21, 1.74], [0.27, 5.47, 9.25], [5.64, 9.17, 5.12], [7.26, 7.95, 8.71], [6.33, 6.47, 0.4], [6.76, 8.3, 4.7], [2.86, 2.8, 1.84], [6.58, 8.85, 0.87], [4.78, 0.72, 8.38], [5.07, 0.87, 2.47], [5.06, 0.77, 1.01], [0.79, 3.48, 4.81], [6.8, 7.71, 10.12], [8.22, 2.89, 6.9], [7.15, 0.09, 6.71], [6.0, 4.85, 6.19], [2.95, 5.7, 1.66], [3.91, 7.39, 3.11], [9.91, 8.46, 0.4], [0.86, 3.94, 6.27], [5.7, 9.94, 0.3], [5.52, 4.39, 4.92], [5.89, 4.11, 0.05], [1.59, 5.39, 9.75], [6.2, 8.36, 2.26], [2.13, 6.54, 7.68], [8.47, 4.28, 6.45], [9.9, 4.94, 6.45], [6.26, 4.32, 3.78], [2.83, 6.5, 2.82], [7.34, 5.41, 6.39], [4.19, 1.72, 9.1], [3.63, 2.82, 8.29], [4.25, 5.46, 1.16], [8.8, 3.78, 3.46], [4.17, 2.36, 5.22], [5.22, 4.45, 7.31], [8.12, 5.12, 5.19], [1.65, 6.26, 3.63], [7.66, 4.76, 3.82], [5.13, 2.12, 6.38], [9.32, 5.25, 10.0], [8.49, 8.97, 2.91], [4.37, 1.77, 0.29], [4.64, 4.19, 0.65], [4.12, 3.82, 4.82], [4.74, 3.19, 7.38], [5.63, 9.66, 6.47]], "H": [[3.24, 5.92, 5.88], [6.65, 7.24, 4.99], [7.8, 2.28, 0.02], [5.02, 5.16, 8.1], [9.87, 8.41, 9.48], [7.97, 2.82, 7.96], [4.15, 0.45, 2.88], [3.62, 5.58, 9.06], [9.71, 6.53, 4.82], [3.25, 3.65, 8.87], [9.15, 2.31, 6.8], [5.81, 4.04, 2.83], [3.68, 7.51, 6.38], [6.24, 3.15, 9.87], [1.82, 4.41, 6.48], [5.91, 0.37, 2.91], [5.11, 1.92, 2.75], [2.42, 3.59, 2.41], [1.78, 3.41, 4.36], [7.34, 1.79, 2.63], [8.6, 5.26, 1.78], [4.5, 1.76, 4.37], [2.45, 1.81, 1.98], [7.77, 5.7, 3.22], [3.43, 4.35, 5.46], [8.02, 4.18, 8.8], [0.78, 3.11, 6.98], [5.06, 9.67, 4.37], [8.92, 3.61, 2.39], [1.05, 2.75, 9.3], [9.16, 8.08, 2.98], [9.89, 7.43, 0.76], [3.78, 3.94, 3.79], [0.35, 2.48, 4.74], [2.76, 2.47, 7.7], [3.88, 8.02, 3.99]], "O": [[1.54, 0.49, 0.2], [4.39, 7.59, 8.53], [2.54, 9.37, 8.0], [2.5, 8.17, 0.1], [1.78, 9.29, 2.34], [2.68, 0.21, 4.49]], "Si": [[10.12, 8.43, 6.68], [8.47, 9.39, 1.12], [8.22, 9.17, 5.68], [7.95, 6.43, 7.89], [6.98, 1.84, 5.97], [3.02, 1.03, 5.88], [2.81, 7.94, 8.7], [0.23, 6.3, 7.64], [1.46, 9.46, 3.92], [1.4, 9.16, 0.78], [1.32, 0.1, 7.32], [0.66, 1.32, 9.26], [9.38, 0.1, 4.02], [7.56, 9.89, 8.45], [8.09, 2.06, 3.88], [1.53, 7.45, 5.1], [5.61, 8.49, 8.02], [8.65, 1.09, 10.0]]}}, "density": {"method": "It's an input.", "g_per_cm3": 2.2}, "pressure": {"method": "The static pressure at that density, in r²SCAN+rVV10 by our DFT code.", "known_error": "It was within 1.5 GPa of VASP's in 19 films. It depends on the quench, and isn't a prediction of a deposited film's stress.", "gpa": 6.2}, "thermal_conductivity": {"method": "Calculated by the harmonic theory of Allen and Feldman, in r²SCAN+rVV10 without spin, by our plane-wave PAW DFT code. That relaxed the cell's atoms again at its volume, to 0.003 eV/Å, and found its force constants by perturbation theory, at 500 eV and the k-point (¼, ¼, ¼). They were interpolated to 4×4×4 wavevectors. The long-ranged forces of the Born charges are left out in this cell, where the filled and empty levels at that k-point, which may be a defect's, lie within 0.5 eV, and the levels there are smeared by 0.05 eV. A mode's diffusivity sums its couplings to the others by the heat flux, and we gave that sum's delta function a Gaussian's standard deviation of 2.2 meV, which is four spacings of the lower half of the modes. The modes have Bose–Einstein statistics, and the structure is frozen at every temperature. Anharmonicity, the long free paths of sound waves, any electrons' heat and a film's interfaces are left out.", "known_error": "It failed its check, and can read far too low. For 17 films of silicon nitride, silicon and carbon at room temperature, it gave a median 0.7 of the measured value, and 0.4 to 1.0 for eight in ten. It told them apart no better than one constant does. Hydrogenated silicon came out at a third of the measured value, and a bulk diamond-like carbon at under a tenth. Three carbon films read 0.8 to 1.5 at room temperature, and 0.4 to 0.9 at 100 K.", "cautions": ["Some of these results are doubtful; see the notes after them."], "at_300_k_w_per_m_k": 0.871, "along_x_y_and_z_at_300_k_w_per_m_k": [0.967, 0.722, 0.924], "by_temperature_w_per_m_k": {"100 K": 0.365, "150 K": 0.544, "200 K": 0.683, "250 K": 0.789, "300 K": 0.871, "400 K": 0.985, "500 K": 1.06, "600 K": 1.1}, "notes_on_the_results": {"cautions": ["In this cell, halving or doubling the Gaussian changes the value at 100 K by 11%."]}}, "run_times": ["r²SCAN+rVV10 relaxation, perturbation theory and Allen–Feldman sums in our DFT code (123 atoms): 484 s on 16 vCPUs (AMD EPYC)."]}